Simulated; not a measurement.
{"formula": "CaFe4(PO4)4", "space_group": "P1", "property": "orbital make-up of the electronic states", "method": {"name": "r²SCAN+U (U = 2.5 eV on Fe), with Löwdin's projections of the states", "program": "our DFT code", "known_error": "In our tests on eleven compounds of Cr to Ni, VASP's U, which acts on other orbitals than our DFT code's, gave the d states 1 to 9 points more of the valence edge, in one made the lowest empty state another band's, and moved the d states' centre up by up to 0.4 eV and the anion's p down by up to 0.6 in the five where those were compared, while another choice of orbitals often changes a share by 10 to 60% of itself."}, "notes": ["Our DFT code projects the states on free atoms' orbitals, made orthogonal by Löwdin's method, and our own script averages over energy, so counts and shares are approximate.", "A shell's centre is the mean energy of the middle 80% of its filled states, over all its element's atoms, and its marks are the means around their 10% and 90% points. Its count includes its share of the bonds, so a formally empty shell has one too.", "What a shell has below the lowest energy that is counted, as in the 2s bands of N, O and F, is left out, so its count can be short.", "Energies are from the valence-band top, and states are counted down to −12 eV. A shell may have gaps between its marks, so its centre is a mean and needn't be a level. Weight in a distant band can pull a mark far out, and the centre too.", "The U lowers the filled states of the shell that it acts on and raises the empty ones, so these figures depend on its size.", "The shares of the highest filled and the lowest empty state are means over any states that are degenerate with them. Those within 0.3 eV can differ, since a flatter band nearby can outweigh that state.", "The rest of the states lies in shells that aren't named, such as most elements' outer s, or in no orbital, as between the atoms. Most metals' empty p shells aren't projected on, so their neighbours' counts and shares take in part of that weight.", "The empty d shell of Ca is projected on for the shares, and not for the counts.", "The d shell of Ca is wide enough to take in part of the neighbours' states, so its weight in the filled states can be too high.", "The remaining notes are on the crystal's structure and ground state.", "In our tests on oxides, the gap in r²SCAN with a U missed measured ones by 0.5 eV on average, and was about as often too wide as too narrow.", "r²SCAN+U can choose the wrong magnetic order, or give one to a crystal that really has none."], "caution": "The crystal's structure or ground state is in some doubt; see the notes after the results.", "structure": {"cell": {"a": 5.371, "b": 8.455, "c": 8.719, "alpha": 93.58, "beta": 93.69, "gamma": 102.97}, "sites": [["Ca", "1a", -0.0054, -0.0029, -0.0012], ["Fe", "1a", 0.2915, 0.6819, 0.0133], ["Fe", "1a", 0.3842, 0.2408, 0.4971], ["Fe", "1a", 0.7477, 0.7901, 0.5145], ["Fe", "1a", 0.7084, 0.3201, 0.0139], ["P", "1a", 0.1943, 0.3231, 0.1717], ["P", "1a", 0.2482, 0.852, 0.3388], ["P", "1a", 0.7403, 0.6687, 0.8386], ["P", "1a", 0.884, 0.1785, 0.6746], ["O", "1a", 0.0284, 0.7482, 0.8577], ["O", "1a", 0.1674, 0.2538, 0.6548], ["O", "1a", 0.1601, 0.4764, 0.0969], ["O", "1a", 0.1737, 0.8458, 0.1658], ["O", "1a", 0.3004, 0.0281, 0.4086], ["O", "1a", 0.325, 0.3682, 0.3361], ["O", "1a", 0.3512, 0.2256, 0.0761], ["O", "1a", 0.4889, 0.7829, 0.3579], ["O", "1a", 0.6107, 0.7915, 0.9272], ["O", "1a", 0.6435, 0.6485, 0.6661], ["O", "1a", 0.7182, 0.2749, 0.5876], ["O", "1a", 0.6636, 0.5065, 0.9074], ["O", "1a", 0.8209, 0.9992, 0.6102], ["O", "1a", 0.8423, 0.1802, 0.846], ["O", "1a", 0.922, 0.2115, 0.1684], ["O", "1a", 1.0317, 0.7477, 0.4204]], "relaxed_in": "r²SCAN+U (U = 2.5 eV on Fe)", "starting_structure": "a calculated one from the Alexandria database"}, "values": {"filled_shells": {"Fe 3d": {"electrons_per_atom": 5.9, "centre_eV": -5.15, "lower_mark_eV": -8.7, "upper_mark_eV": -1.3}, "P 3p": {"electrons_per_atom": 1.0, "centre_eV": -6.73, "lower_mark_eV": -8.4, "upper_mark_eV": -4.2}, "O 2p": {"electrons_per_atom": 5.1, "centre_eV": -4.53, "lower_mark_eV": -8.2, "upper_mark_eV": -2.2}}, "shares_within_0.3_eV_of_the_valence_band_top_percent": {"Fe 3d": 88, "O 2p": 9, "the rest": 2}, "shares_within_0.3_eV_of_the_conduction_band_bottom_percent": {"Fe 3d": 87, "O 2p": 11, "P 3p": 1, "the rest": 1}, "shares_of_the_highest_filled_state_percent": {"Fe 3d": 86, "O 2p": 11, "P 3p": 1, "the rest": 3}, "shares_of_the_lowest_empty_state_percent": {"Fe 3d": 88, "O 2p": 10, "P 3p": 1, "the rest": 1}}, "ground_state": {"method": "r²SCAN+U", "program": "our DFT code", "energy_above_hull_meV_per_atom": 74, "magnetic_order": "ferrimagnetic"}, "notes_on_the_results": {"notes": ["The remaining notes are on the crystal's structure and ground state.", "The crystal's relaxation moved far from the starting structure.", "Its opposed Fe moments are equal, as in an antiferromagnet, and it counts as ferrimagnetic only because no symmetry relates their sites.", "The electrons with a U may settle in several states, and this is the lowest that a search found in this cell."]}, "run_times": {"this_property": ["Our DFT code, r²SCAN+U single point with density of states, 2 runs (25 atoms, 45 k-points, 539-point k-mesh for the density of states, spin-polarised): 8.0 to 11 min each on 16 vCPUs (AMD EPYC).", "Of these, the runs added for the analysis of the shells (methods run: r²SCAN+U) used 2.1 vCPU-hours.", "Of these, the runs added for the analysis of the band edges (methods run: r²SCAN+U) used 2.9 vCPU-hours.", "A calculation may also rest on runs that weren't added for it."]}}